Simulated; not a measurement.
{"formula": "V3PtN", "space_group": "C2/m", "property": "magnetic ground state among collinear orders", "method": {"name": "r²SCAN", "program": "dft", "known_error": "On metals of V to Ni other than oxides and halides in our tests, it told rightly whether a magnet has a net moment or is an antiferromagnet in 82 of 96, made strong magnets' net moments 14% too large on average, and gave moments to 13 of 22 that have no magnetic order. Its competing phases and elements may have used any of our builds. Put on one zero, their energies agreed within 0.13 meV per atom in nine of ten, but about one magnetic run in fifty ended in another state."}, "notes": ["The moments are spins alone, and a site's is that within a sphere whose radius is about 0.4 of its atom's shortest bond.", "A label such as V1 counts that element's sites, in the structure's order.", "The values with spin–orbit coupling rest on a further run, with no atom moved and the spins started along c. All the others leave it out.", "Plain r²SCAN's moments in the antiferromagnetic metals that we tested were about right where the measured ones are large, but 1 to 2 μB too high where those are about 2 μB or less. Plain r²SCAN also gives moments, small or large, to many metals that have no magnetic order."], "caution": "Some of these results are doubtful; see the notes after them.", "structure": {"cell": {"a": 10.142, "b": 2.784, "c": 9.661, "beta": 118.89}, "sites": [["V", "4i", 0.1139, 0, 0.1404], ["V", "4i", 0.1275, 0, 0.6363], ["V", "4i", 0.3724, 0, 0.1072], ["Pt", "4i", 0.3848, 0, 0.6066], ["N", "4i", 0.2554, 0, 0.8706]], "relaxed_in": "r²SCAN", "starting_structure": "a calculated one from the Alexandria database"}, "values": {"magnetic_order": "antiferromagnetic", "kind_of_order_is_decided_in_this_method": true, "net_moment_μB_per_formula_unit": 0.0, "site_moments_μB": {"V1": [0.06, -0.06], "V2": [0.85, -0.85]}, "with_spin_orbit": {"sizes_of_spin_moments_μB": {"V": {"from": 0.04, "to": 0.83}}}, "without_it_on_the_same_k_points": {"sizes_of_spin_moments_μB": {"V": {"from": 0.04, "to": 0.85}}}, "list_of_orders": [{"order": "the ground state's order (spins opposed in none of the V2–V2 pairs at 2.65 Å, all at 2.78 Å and half at 4.62 Å)", "energy_meV_per_magnetic_atom": -19.5}, {"order": "spins opposed in all of the V2–V2 pairs at 2.65 Å, all at 2.78 Å and half at 4.62 Å (0.4 μB on V)", "energy_meV_per_magnetic_atom": -0.9}, {"order": "no moments", "energy_meV_per_magnetic_atom": 0}]}, "ground_state": {"method": "r²SCAN", "program": "dft", "energy_above_hull_meV_per_atom": 91}, "notes_on_the_results": {"notes": ["By their coarse meshes of k-points, the list's energies can be several meV off.", "The crystal lies 91 meV per atom above another structure of this formula, one built by analogy with a form of Mn₃PtN, in space group Pm-3m.", "Spins are parallel out to 2.65 Å, and opposed in all of the V2–V2 pairs at 2.78 Å and in all at 3.85 Å. The spins form alternating (1 1 −1) layers, 2.6 Å apart.", "This is the lowest state found from 12 collinear starts. The list's distances and energies, per magnetic atom, are from rougher runs with fewer k-points, on the structure relaxed from parallel spins. With the two compared states relaxed and with the full k-points, this state lies 25 meV per magnetic atom below the state without moments. The atoms that count as magnetic here are 1/3 of the V."]}}